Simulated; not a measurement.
{"material": "amorphous Sc₀.₇Ga₀.₃O₁.₅ on Si", "family": "amorphous insulators on silicon, germanium and other cubic channels", "design": {"channel": "Si", "host": "Sc", "guest": "Ga", "share": 0.3, "nitrogen": 0}, "what": "one periodic stack of amorphous Sc₀.₇Ga₀.₃O₁.₅ and Si(001), with two interfaces", "formula": "Ga15Sc35O91Si88", "method": "A stack is periodic, with two abrupt interfaces on Si(001), and has no native oxide, interlayer, hydrogen or fixed charge. The insulator has just enough extra anions to take the electrons of the faces' cut bonds. The insulator was melted and quenched between the faces by the learned potential PET-MAD, with every mass set to 25 u, under restraints that keep the channel whole, its back bonds free of anions, the anions apart and the film unpolarised. Then r²SCAN relaxed it for up to about eight steps at one k-point, with the channel's inner planes held, and lined up the two sides by the potentials at their atoms. The insulator's edges are medians over 6 cells of the glass alone, which PET-MAD quenched and r²SCAN relaxed. They are from PBE0 with 1/ε∞ of exact exchange, in one snapshot of PET-MAD's zero-point and 300 K vibrations. The channel's edges are HSE06's at r²SCAN's lattice, with the valence edge raised as spin–orbit coupling raises r²SCAN's. The code is our DFT code, but for the channel's lattice and spin–orbit shift and the glass's ε∞, which are VASP's.", "check_against_measurements": {"summary": "This method failed its check, against internal photoemission from one group on 12 channels and photoemission from seven groups on silicon. Between channels, a change in the insulator's conduction edge over the channel's valence edge was 0.68 eV off (root mean square), where 0.5 was allowed and predicting no change gives 0.70. A change of insulator was 0.69 eV off for electrons, against 0.64, and 0.87 for holes, against 0.92. Without silica, both were about twice as far off as predicting no change. Against internal photoemission, the conduction edges of insulators other than silica lay 0.5 eV too low on silicon, on average, and 0.5 eV too high on germanium. Barriers for holes were 0.7 eV too high on average, and Al₂O₃'s and HfO₂'s on silicon 0.9 to 2.3 eV too high. Nine of the alloy channels weren't compared, SiGe among them. The channel's gap, which the barrier for electrons subtracts, is unchecked, as are the density, the permittivity and the bonds.", "properties": {}}, "caveats": ["The potential feels no long-range field, and it sets where the ions near the interface end up, and so the interface's dipole. Melting eight pairs again in r²SCAN moved their mean barriers by up to 0.7 eV, and the standard errors leave that out.", "A stack has a gap if r²SCAN gives it over 0.3 eV at its one k-point. The others are averaged in, and the mean is unsound if they are the majority.", "By our own rule, a cell is partly crystallised if its cations' strongest Bragg peak is over half a perfect crystal's. Glassy ones have 0.15 to 0.4 of it, and some lie between.", "The hybrid's gaps of these glasses can miss those of real films by about 2 eV either way. Silica's is 9.9 eV against a measured 8.9 (Afanas'ev and Stesmans, 2000)."], "against_photoemission": "This very pair wasn't compared. In the check's Sc₂O₃ on Si, the insulator's conduction edge over the channel's valence edge is 0.33 eV below one group's measured value, and the barrier for holes is 0.51 eV above what follows from that group's gap of the insulator. This design may miss by another amount.", "this_stack": {"electron_barrier_ev": 1.22, "hole_barrier_ev": 3.372, "r2scan_gap_at_one_k_point_ev": 1.242}, "mean_of_all_stacks": {"electron_barrier_ev": 1.054, "hole_barrier_ev": 3.539, "percent_with_a_gap": 80.0}, "partly_crystallised": false, "strongest_bragg_peak_of_the_cations": 0.273, "mean_atom_of_the_channel_faces": {"bonds_to_insulator_anions": 2.0, "bonds_to_insulator_cations": 0.0, "bonds_along_the_face": 0.0, "share_with_under_four_bonds": 0.0}, "largest_force_left_ev_angstrom": 0.237, "quench_ps": 15.0, "structure_from_learned_potential": {"lattice_angstrom": [[10.88, 0.0, 0.0], [0.0, 10.88, 0.0], [0.0, 0.0, 30.993]], "sites_fractional": [["Si", 0.9878, 0.9857, 0.4421], ["Si", 0.2725, 0.2893, 0.4422], ["Si", 0.9672, 0.4729, 0.4434], ["Si", 0.2749, 0.7622, 0.4352], ["Si", 0.472, 0.9782, 0.4415], ["Si", 0.7789, 0.25, 0.439], ["Si", 0.4883, 0.4893, 0.4373], ["Si", 0.7803, 0.774, 0.4447], ["Si", 0.1234, 0.3831, 0.3981], ["Si", 0.3718, 0.1309, 0.3992], ["Si", 0.1278, 0.8759, 0.397], ["Si", 0.3855, 0.6278, 0.3913], ["Si", 0.6312, 0.3683, 0.3986], ["Si", 0.8871, 0.1218, 0.393], ["Si", 0.6275, 0.8761, 0.4001], ["Si", 0.8693, 0.6205, 0.3985], ["Si", 0.0073, 0.2538, 0.3513], ["Si", 0.2498, 0.0038, 0.3528], ["Si", 0.9996, 0.7474, 0.3535], ["Si", 0.2493, 0.5032, 0.3515], ["Si", 0.5019, 0.2485, 0.3531], ["Si", 0.7498, 0.0002, 0.3525], ["Si", 0.5091, 0.7556, 0.3508], ["Si", 0.747, 0.4987, 0.3523], ["Si", 0.125, 0.125, 0.3071], ["Si", 0.375, 0.375, 0.3071], ["Si", 0.125, 0.625, 0.3071], ["Si", 0.375, 0.875, 0.3071], ["Si", 0.625, 0.125, 0.3071], ["Si", 0.875, 0.375, 0.3071], ["Si", 0.625, 0.625, 0.3071], ["Si", 0.875, 0.875, 0.3071], ["Si", 0.0, 0.0, 0.2633], ["Si", 0.25, 0.25, 0.2633], ["Si", 0.0, 0.5, 0.2633], ["Si", 0.25, 0.75, 0.2633], ["Si", 0.5, 0.0, 0.2633], ["Si", 0.75, 0.25, 0.2633], ["Si", 0.5, 0.5, 0.2633], ["Si", 0.75, 0.75, 0.2633], ["Si", 0.125, 0.375, 0.2194], ["Si", 0.375, 0.125, 0.2194], ["Si", 0.125, 0.875, 0.2194], ["Si", 0.375, 0.625, 0.2194], ["Si", 0.625, 0.375, 0.2194], ["Si", 0.875, 0.125, 0.2194], ["Si", 0.625, 0.875, 0.2194], ["Si", 0.875, 0.625, 0.2194], ["Si", 0.0, 0.25, 0.1755], ["Si", 0.25, 0.0, 0.1755], ["Si", 0.0, 0.75, 0.1755], ["Si", 0.25, 0.5, 0.1755], ["Si", 0.5, 0.25, 0.1755], ["Si", 0.75, 0.0, 0.1755], ["Si", 0.5, 0.75, 0.1755], ["Si", 0.75, 0.5, 0.1755], ["Si", 0.125, 0.125, 0.1316], ["Si", 0.375, 0.375, 0.1316], ["Si", 0.125, 0.625, 0.1316], ["Si", 0.375, 0.875, 0.1316], ["Si", 0.625, 0.125, 0.1316], ["Si", 0.875, 0.375, 0.1316], ["Si", 0.625, 0.625, 0.1316], ["Si", 0.875, 0.875, 0.1316], ["Si", 0.004, 0.999, 0.086], ["Si", 0.248, 0.2467, 0.087], ["Si", 0.9986, 0.5028, 0.0877], ["Si", 0.2587, 0.7425, 0.0884], ["Si", 0.5033, 0.0008, 0.0868], ["Si", 0.7557, 0.2408, 0.0854], ["Si", 0.5083, 0.4962, 0.0862], ["Si", 0.7516, 0.7469, 0.0858], ["Si", 0.1261, 0.3814, 0.0448], ["Si", 0.3674, 0.1137, 0.0423], ["Si", 0.132, 0.8637, 0.0462], ["Si", 0.3881, 0.6271, 0.0419], ["Si", 0.6302, 0.3629, 0.0415], ["Si", 0.8869, 0.1236, 0.0373], ["Si", 0.6377, 0.8841, 0.0417], ["Si", 0.8719, 0.6155, 0.0401], ["Si", 0.9941, 0.2791, 0.9969], ["Si", 0.2649, 0.9618, 0.9972], ["Si", 0.0024, 0.7494, 0.0014], ["Si", 0.2767, 0.4795, 0.0017], ["Si", 0.4742, 0.2587, 0.0014], ["Si", 0.7968, 0.9656, 0.9924], ["Si", 0.4958, 0.7777, 0.9995], ["Si", 0.7683, 0.4669, 0.9943], ["Sc", 0.9389, 0.0002, 0.6299], ["O", 0.252, 0.0483, 0.5411], ["O", 0.6375, 0.472, 0.859], ["O", 0.4175, 0.8989, 0.8282], ["O", 0.8311, 0.2313, 0.8311], ["O", 0.7368, 0.9677, 0.8369], ["O", 0.6549, 0.0739, 0.7402], ["O", 0.2449, 0.5192, 0.9534], ["Sc", 0.8136, 0.7926, 0.8216], ["O", 0.1491, 0.0011, 0.8039], ["Sc", 0.0334, 0.9783, 0.7485], ["Sc", 0.9874, 0.2577, 0.7081], ["O", 0.9016, 0.5524, 0.7011], ["Sc", 0.5339, 0.4084, 0.6768], ["O", 0.7181, 0.7613, 0.6694], ["Sc", 0.6554, 0.5262, 0.7938], ["O", 0.6276, 0.3262, 0.7899], ["O", 0.1831, 0.8268, 0.5527], ["O", 0.7487, 0.1853, 0.5677], ["O", 0.6764, 0.8326, 0.7608], ["O", 0.1514, 0.1745, 0.6855], ["O", 0.5215, 0.6461, 0.7881], ["Sc", 0.5901, 0.6772, 0.5281], ["Sc", 0.9686, 0.5556, 0.766], ["O", 0.3785, 0.3722, 0.9971], ["Ga", 0.6492, 0.8588, 0.9175], ["O", 0.1178, 0.2632, 0.8551], ["Sc", 0.2632, 0.655, 0.5343], ["O", 0.9498, 0.1488, 0.7589], ["O", 0.9568, 0.3489, 0.5582], ["Sc", 0.3511, 0.9034, 0.9034], ["O", 0.6816, 0.7737, 0.5788], ["Ga", 0.9761, 0.5137, 0.5455], ["O", 0.3785, 0.8645, 0.9793], ["O", 0.5597, 0.2341, 0.6459], ["O", 0.3781, 0.3937, 0.4515], ["O", 0.5014, 0.9913, 0.5862], ["O", 0.9948, 0.5412, 0.488], ["O", 0.3826, 0.7102, 0.7118], ["O", 0.7671, 0.154, 0.4805], ["Ga", 0.4748, 0.244, 0.7785], ["O", 0.1326, 0.9507, 0.6279], ["O", 0.8135, 0.6198, 0.7957], ["O", 0.7021, 0.5165, 0.9516], ["O", 0.8737, 0.3854, 0.7609], ["O", 0.315, 0.0845, 0.8826], ["O", 0.7805, 0.2662, 0.7015], ["O", 0.5425, 0.6043, 0.6551], ["Sc", 0.1373, 0.1472, 0.9062], ["O", 0.5891, 0.306, 0.495], ["Sc", 0.3147, 0.0712, 0.8162], ["Ga", 0.3786, 0.6292, 0.6606], ["O", 0.5845, 0.7429, 0.9582], ["O", 0.7494, 0.7439, 0.4962], ["O", 0.5285, 0.1384, 0.8287], ["Ga", 0.6826, 0.3105, 0.8502], ["O", 0.5239, 0.9633, 0.9081], ["O", 0.3487, 0.492, 0.5517], ["Ga", 0.4978, 0.0551, 0.7068], ["O", 0.6372, 0.512, 0.726], ["Sc", 0.5059, 0.1387, 0.8964], ["Sc", 0.39, 0.7083, 0.8263], ["Sc", 0.2449, 0.6369, 0.9075], ["O", 0.9287, 0.9615, 0.6947], ["O", 0.6819, 0.2053, 0.8956], ["Sc", 0.0301, 0.8665, 0.9184], ["Sc", 0.7522, 0.9172, 0.7068], ["Ga", 0.2802, 0.2138, 0.5411], ["O", 0.0197, 0.0407, 0.4903], ["O", 0.6096, 0.5351, 0.5673], ["O", 0.6928, 0.74, 0.8786], ["O", 0.1914, 0.9108, 0.7173], ["O", 0.1232, 0.5634, 0.567], ["Sc", 0.2196, 0.4015, 0.8287], ["Sc", 0.6062, 0.6005, 0.907], ["Sc", 0.2437, 0.4694, 0.6032], ["Sc", 0.2533, 0.3278, 0.7039], ["O", 0.9112, 0.8648, 0.9819], ["O", 0.8573, 0.61, 0.5704], ["Ga", 0.1423, 0.7838, 0.6099], ["O", 0.0946, 0.4209, 0.6521], ["O", 0.3751, 0.0833, 0.6626], ["Sc", 0.8157, 0.0841, 0.8782], ["Ga", 0.0892, 0.9761, 0.5434], ["O", 0.4482, 0.2269, 0.5596], ["Ga", 0.2295, 0.7493, 0.7342], ["O", 0.2004, 0.9858, 0.9499], ["O", 0.9301, 0.1889, 0.6463], ["O", 0.5483, 0.9055, 0.6864], ["O", 0.4933, 0.2043, 0.9544], ["O", 0.7183, 0.4272, 0.6454], ["Sc", 0.391, 0.9293, 0.5362], ["Sc", 0.7649, 0.2102, 0.7634], ["Sc", 0.8987, 0.1926, 0.5288], ["O", 0.1906, 0.8135, 0.8851], ["Sc", 0.579, 0.7108, 0.7194], ["O", 0.7553, 0.9791, 0.9407], ["O", 0.3659, 0.8741, 0.4559], ["O", 0.0736, 0.2338, 0.9566], ["O", 0.1231, 0.6228, 0.722], ["Sc", 0.7435, 0.2222, 0.6343], ["O", 0.0153, 0.1132, 0.5725], ["O", 0.2764, 0.674, 0.6183], ["O", 0.2887, 0.5502, 0.8538], ["O", 0.4155, 0.7119, 0.8953], ["O", 0.882, 0.3504, 0.4581], ["O", 0.9372, 0.8929, 0.5678], ["Sc", 0.6143, 0.1554, 0.522], ["Ga", 0.0427, 0.5816, 0.6706], ["Sc", 0.7073, 0.6019, 0.619], ["O", 0.0165, 0.7139, 0.6374], ["O", 0.2313, 0.7373, 0.793], ["O", 0.9527, 0.8027, 0.8657], ["O", 0.073, 0.7158, 0.9565], ["O", 0.5332, 0.5534, 0.4824], ["O", 0.0529, 0.4719, 0.8144], ["O", 0.4292, 0.7539, 0.5375], ["Ga", 0.8379, 0.769, 0.5518], ["O", 0.7453, 0.017, 0.6405], ["Ga", 0.2177, 0.0209, 0.6725], ["O", 0.4221, 0.0715, 0.7589], ["Sc", 0.103, 0.8347, 0.8255], ["Sc", 0.0493, 0.2716, 0.6077], ["Ga", 0.7809, 0.4401, 0.7045], ["Sc", 0.6238, 0.8895, 0.6257], ["Sc", 0.9943, 0.2953, 0.8059], ["O", 0.4365, 0.3116, 0.7235], ["O", 0.9641, 0.8361, 0.7802], ["O", 0.9898, 0.0428, 0.8966], ["Sc", 0.5785, 0.9717, 0.7994], ["O", 0.5113, 0.0165, 0.4914], ["O", 0.8811, 0.3714, 0.9821], ["O", 0.2266, 0.6785, 0.4738], ["O", 0.2247, 0.2857, 0.5908], ["Ga", 0.4576, 0.1396, 0.6125], ["O", 0.3497, 0.4542, 0.6612], ["O", 0.1215, 0.3425, 0.7461], ["O", 0.329, 0.2688, 0.8064], ["O", 0.2185, 0.2575, 0.4894], ["Sc", 0.5072, 0.4174, 0.5344], ["O", 0.8873, 0.8762, 0.4505]]}, "structure_after_r2scan": {"lattice_angstrom": [[10.88, 0.0, 0.0], [0.0, 10.88, 0.0], [0.0, 0.0, 30.993]], "sites_fractional": [["Si", 0.9795, 0.9847, 0.4409], ["Si", 0.2657, 0.2897, 0.441], ["Si", 0.9617, 0.4741, 0.4417], ["Si", 0.2679, 0.7628, 0.4343], ["Si", 0.4662, 0.9771, 0.4408], ["Si", 0.773, 0.2524, 0.4367], ["Si", 0.4788, 0.49, 0.4353], ["Si", 0.772, 0.7743, 0.444], ["Si", 0.1186, 0.3837, 0.3973], ["Si", 0.3684, 0.1316, 0.3993], ["Si", 0.1225, 0.8773, 0.3968], ["Si", 0.3782, 0.6292, 0.3904], ["Si", 0.6247, 0.3701, 0.3981], ["Si", 0.882, 0.1222, 0.3922], ["Si", 0.6219, 0.8761, 0.3998], ["Si", 0.8636, 0.6217, 0.3981], ["Si", 0.0051, 0.2523, 0.3507], ["Si", 0.2481, 0.0028, 0.3525], ["Si", 0.997, 0.7469, 0.3532], ["Si", 0.2467, 0.5012, 0.3507], ["Si", 0.4995, 0.2475, 0.3526], ["Si", 0.7475, 0.9983, 0.3519], ["Si", 0.5065, 0.7539, 0.3503], ["Si", 0.7445, 0.4976, 0.3518], ["Si", 0.125, 0.125, 0.3071], ["Si", 0.375, 0.375, 0.3071], ["Si", 0.125, 0.625, 0.3071], ["Si", 0.375, 0.875, 0.3071], ["Si", 0.625, 0.125, 0.3071], ["Si", 0.875, 0.375, 0.3071], ["Si", 0.625, 0.625, 0.3071], ["Si", 0.875, 0.875, 0.3071], ["Si", 0.0, 0.0, 0.2633], ["Si", 0.25, 0.25, 0.2633], ["Si", 0.0, 0.5, 0.2633], ["Si", 0.25, 0.75, 0.2633], ["Si", 0.5, 0.0, 0.2633], ["Si", 0.75, 0.25, 0.2633], ["Si", 0.5, 0.5, 0.2633], ["Si", 0.75, 0.75, 0.2633], ["Si", 0.125, 0.375, 0.2194], ["Si", 0.375, 0.125, 0.2194], ["Si", 0.125, 0.875, 0.2194], ["Si", 0.375, 0.625, 0.2194], ["Si", 0.625, 0.375, 0.2194], ["Si", 0.875, 0.125, 0.2194], ["Si", 0.625, 0.875, 0.2194], ["Si", 0.875, 0.625, 0.2194], ["Si", 0.0, 0.25, 0.1755], ["Si", 0.25, 0.0, 0.1755], ["Si", 0.0, 0.75, 0.1755], ["Si", 0.25, 0.5, 0.1755], ["Si", 0.5, 0.25, 0.1755], ["Si", 0.75, 0.0, 0.1755], ["Si", 0.5, 0.75, 0.1755], ["Si", 0.75, 0.5, 0.1755], ["Si", 0.125, 0.125, 0.1316], ["Si", 0.375, 0.375, 0.1316], ["Si", 0.125, 0.625, 0.1316], ["Si", 0.375, 0.875, 0.1316], ["Si", 0.625, 0.125, 0.1316], ["Si", 0.875, 0.375, 0.1316], ["Si", 0.625, 0.625, 0.1316], ["Si", 0.875, 0.875, 0.1316], ["Si", 0.0007, 0.0012, 0.0865], ["Si", 0.2463, 0.2479, 0.0875], ["Si", 0.997, 0.5037, 0.0881], ["Si", 0.2561, 0.7451, 0.0891], ["Si", 0.5006, 0.0032, 0.0871], ["Si", 0.7541, 0.2424, 0.0855], ["Si", 0.5069, 0.497, 0.0864], ["Si", 0.7504, 0.7481, 0.0861], ["Si", 0.1221, 0.3804, 0.0456], ["Si", 0.3634, 0.1156, 0.0426], ["Si", 0.126, 0.8647, 0.0475], ["Si", 0.384, 0.6294, 0.0433], ["Si", 0.6269, 0.3629, 0.0414], ["Si", 0.8847, 0.1255, 0.0371], ["Si", 0.6339, 0.8853, 0.0426], ["Si", 0.8693, 0.6167, 0.0405], ["Si", 0.9909, 0.2821, 0.9966], ["Si", 0.2562, 0.9645, 0.9994], ["Si", 0.9972, 0.7526, 0.0021], ["Si", 0.2707, 0.4831, 0.0045], ["Si", 0.4669, 0.2625, 0.0019], ["Si", 0.7906, 0.9679, 0.9939], ["Si", 0.4886, 0.7809, 0.0016], ["Si", 0.7654, 0.4687, 0.996], ["Sc", 0.9249, 0.0004, 0.6284], ["O", 0.2364, 0.0445, 0.54], ["O", 0.6346, 0.4817, 0.862], ["O", 0.4058, 0.8913, 0.8285], ["O", 0.8229, 0.2441, 0.837], ["O", 0.7194, 0.9734, 0.8402], ["O", 0.6513, 0.0792, 0.754], ["O", 0.2327, 0.5196, 0.9562], ["Sc", 0.7972, 0.7977, 0.826], ["O", 0.1294, 0.9875, 0.806], ["Sc", 0.0162, 0.9743, 0.7512], ["Sc", 0.9652, 0.2226, 0.7068], ["O", 0.8801, 0.5555, 0.7019], ["Sc", 0.5225, 0.3998, 0.6734], ["O", 0.6691, 0.7811, 0.6771], ["Sc", 0.6522, 0.5166, 0.7948], ["O", 0.604, 0.3229, 0.7973], ["O", 0.1683, 0.8233, 0.5543], ["O", 0.7381, 0.1873, 0.565], ["O", 0.6466, 0.8404, 0.7628], ["O", 0.1402, 0.1568, 0.6994], ["O", 0.5126, 0.6368, 0.7913], ["Sc", 0.5754, 0.6778, 0.5265], ["Sc", 0.9441, 0.5736, 0.7651], ["O", 0.3783, 0.3818, 0.9991], ["Ga", 0.6352, 0.867, 0.9192], ["O", 0.1146, 0.2729, 0.8502], ["Sc", 0.2487, 0.6535, 0.5337], ["O", 0.9315, 0.1516, 0.7663], ["O", 0.944, 0.3485, 0.5532], ["Sc", 0.335, 0.9021, 0.9081], ["O", 0.6668, 0.7664, 0.5808], ["Ga", 0.9648, 0.5143, 0.5429], ["O", 0.3705, 0.8675, 0.9815], ["O", 0.5435, 0.2386, 0.6369], ["O", 0.3696, 0.396, 0.4533], ["O", 0.4828, 0.9879, 0.5855], ["O", 0.9898, 0.5442, 0.4861], ["O", 0.3775, 0.7132, 0.7122], ["O", 0.7559, 0.1568, 0.478], ["Ga", 0.4551, 0.2438, 0.7799], ["O", 0.1127, 0.9453, 0.6298], ["O", 0.7914, 0.6351, 0.7961], ["O", 0.6973, 0.5209, 0.9535], ["O", 0.8291, 0.408, 0.7699], ["O", 0.2928, 0.078, 0.8825], ["O", 0.7713, 0.2628, 0.7046], ["O", 0.5233, 0.583, 0.6496], ["Sc", 0.125, 0.1557, 0.9034], ["O", 0.5768, 0.3078, 0.4922], ["Sc", 0.3027, 0.0396, 0.8163], ["Ga", 0.365, 0.6182, 0.6639], ["O", 0.5743, 0.7482, 0.9593], ["O", 0.7352, 0.7462, 0.4957], ["O", 0.4715, 0.1447, 0.8296], ["Ga", 0.6762, 0.3215, 0.8556], ["O", 0.5074, 0.9674, 0.9088], ["O", 0.3323, 0.4936, 0.5537], ["Ga", 0.4565, 0.1001, 0.7038], ["O", 0.6185, 0.5048, 0.7256], ["Sc", 0.4796, 0.1415, 0.8968], ["Sc", 0.3804, 0.702, 0.8293], ["Sc", 0.2293, 0.6405, 0.9119], ["O", 0.9056, 0.9899, 0.6983], ["O", 0.6568, 0.2006, 0.8943], ["Sc", 0.022, 0.8747, 0.9195], ["Sc", 0.7177, 0.943, 0.7106], ["Ga", 0.2607, 0.2109, 0.5395], ["O", 0.0086, 0.0397, 0.4896], ["O", 0.5929, 0.5265, 0.5627], ["O", 0.6802, 0.7475, 0.8808], ["O", 0.1725, 0.9021, 0.7185], ["O", 0.1082, 0.5666, 0.5671], ["Sc", 0.2038, 0.4207, 0.8257], ["Sc", 0.5993, 0.6062, 0.9104], ["Sc", 0.2251, 0.4701, 0.6053], ["Sc", 0.2328, 0.3223, 0.7174], ["O", 0.9046, 0.8673, 0.9824], ["O", 0.8407, 0.6036, 0.5679], ["Ga", 0.1222, 0.7772, 0.6104], ["O", 0.0671, 0.4287, 0.6447], ["O", 0.3407, 0.0949, 0.6569], ["Sc", 0.802, 0.0883, 0.8805], ["Ga", 0.0742, 0.9725, 0.543], ["O", 0.4298, 0.2233, 0.5549], ["Ga", 0.2184, 0.7435, 0.7344], ["O", 0.1907, 0.9852, 0.9519], ["O", 0.9172, 0.1898, 0.6432], ["O", 0.5469, 0.9777, 0.6828], ["O", 0.4728, 0.2142, 0.9533], ["O", 0.7089, 0.4188, 0.6452], ["Sc", 0.3779, 0.9278, 0.5341], ["Sc", 0.75, 0.2213, 0.7691], ["Sc", 0.8889, 0.1903, 0.5251], ["O", 0.178, 0.8152, 0.8852], ["Sc", 0.5686, 0.7005, 0.7262], ["O", 0.7447, 0.9843, 0.9423], ["O", 0.3601, 0.873, 0.4557], ["O", 0.0694, 0.2417, 0.955], ["O", 0.1071, 0.6222, 0.7208], ["Sc", 0.7288, 0.2162, 0.6296], ["O", 0.0004, 0.1113, 0.5712], ["O", 0.2534, 0.666, 0.6243], ["O", 0.2752, 0.5537, 0.8578], ["O", 0.4004, 0.7149, 0.8988], ["O", 0.876, 0.3518, 0.4565], ["O", 0.9232, 0.889, 0.5673], ["Sc", 0.603, 0.1583, 0.5194], ["Ga", 0.0213, 0.5802, 0.67], ["Sc", 0.6849, 0.5834, 0.613], ["O", 0.9917, 0.7155, 0.6379], ["O", 0.2244, 0.7286, 0.7933], ["O", 0.939, 0.8072, 0.8677], ["O", 0.0683, 0.7212, 0.9568], ["O", 0.5199, 0.5575, 0.4804], ["O", 0.0413, 0.4876, 0.8111], ["O", 0.4148, 0.7524, 0.5381], ["Ga", 0.822, 0.7657, 0.5522], ["O", 0.7392, 0.0166, 0.6342], ["Ga", 0.1986, 0.0138, 0.674], ["O", 0.3954, 0.0695, 0.7587], ["Sc", 0.0882, 0.82, 0.826], ["Sc", 0.0303, 0.279, 0.6039], ["Ga", 0.7671, 0.4354, 0.7053], ["Sc", 0.6067, 0.8943, 0.6268], ["Sc", 0.9775, 0.3094, 0.8046], ["O", 0.4587, 0.2687, 0.7181], ["O", 0.951, 0.823, 0.7806], ["O", 0.9783, 0.0495, 0.8976], ["Sc", 0.5672, 0.9755, 0.7999], ["O", 0.5042, 0.0146, 0.491], ["O", 0.8771, 0.3739, 0.9817], ["O", 0.2173, 0.6813, 0.4734], ["O", 0.2076, 0.2856, 0.5892], ["Ga", 0.4348, 0.1383, 0.6084], ["O", 0.3274, 0.4449, 0.6703], ["O", 0.0683, 0.3495, 0.7401], ["O", 0.3037, 0.3268, 0.7804], ["O", 0.2054, 0.2572, 0.4874], ["Sc", 0.482, 0.4165, 0.5284], ["O", 0.8804, 0.8749, 0.4507]]}, "definitions": "The barrier for holes is the channel's valence edge less the insulator's, and that for electrons is the insulator's conduction edge less the channel's. By our own rule, the glass's valence edge passes over one filled level for every 20 anions, which in oxides usually puts it 0.2 to 0.7 eV under the highest, and with nitrogen can put it further. Its conduction edge passes over up to as many empty levels that are spread over fewer than ten atoms.", "run_times": ["r²SCAN and HSE06 on the channel's crystal in our DFT code (8 atoms): 26 s on 16 vCPUs (Intel Xeon).", "melt, quench and vibrations of the glass with PET-MAD, 6 runs (110 atoms): 2,546 to 2,725 s each on 4 vCPUs (Intel Xeon).", "r²SCAN relaxation of the glass in our DFT code, 6 runs (110 atoms): 106 to 721 s each on 16 vCPUs (AMD EPYC, Intel Xeon).", "levels of the glass in our DFT code, once with HSE06 and twice with dielectric-dependent PBE0, 6 runs (110 atoms): 258 to 551 s each on 16 vCPUs (AMD EPYC, Intel Xeon).", "melt and quench of the insulator on the channel with PET-MAD, 10 runs (229 atoms): 503 to 1,464 s each on 16 vCPUs (AMD EPYC, Intel Xeon).", "r²SCAN relaxation of the stack in our DFT code, 10 runs (229 atoms): 102 to 337 s each on 16 vCPUs (AMD EPYC, Intel Xeon)."]}